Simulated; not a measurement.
{"formula": "Y8ZnAl2", "space_group": "C2/m", "property": "orbital make-up of the electronic states", "method": {"name": "r²SCAN, with Löwdin's projections of the states", "program": "our DFT code", "known_error": "In our tests on 61 crystals, our DFT code and VASP agreed within 0.05 eV on a centre and 1 point on a share nine times in ten, but another choice of orbitals often changes a share by 10 to 60% of itself, and typically moves a centre by 0.1 eV, or by 0.3 for an early metal's d and 0.7 for a metal's p."}, "notes": ["Our DFT code projects the states on free atoms' orbitals, made orthogonal by Löwdin's method, and our own script averages over energy, so counts and shares are approximate.", "A shell's centre is the mean energy of the middle 80% of its filled states, over all its element's atoms, and its marks are the means around their 10% and 90% points. Its count includes its share of the bonds, so a formally empty shell has one too.", "In our tests against measurement (in arXiv:1505.05245 and arXiv:2007.11150), r²SCAN put the d states of Zn and Cd 1.6 to 3.2 eV too high.", "Energies are from the Fermi level, and states are counted down to −17 eV. A shell may have gaps between its marks, so its centre is a mean and needn't be a level. Weight in a distant band can pull a mark far out, and the centre too.", "Densities of states are of both spins, and are converged to about 5%, except beside narrow peaks and in dips. Those at the Fermi level are averaged over about 0.1 eV, so beside a steep edge they take in its tail.", "The rest of the states lies in shells that aren't named, such as most elements' outer s, or in no orbital, as between the atoms. Most metals' empty p shells aren't projected on, so their neighbours' counts and shares take in part of that weight.", "The d shell of Y is wide enough to take in part of the neighbours' states, so its weight in the filled states and at the Fermi level can be too high."], "caution": "The crystal's structure or ground state is in some doubt; see the notes after the results.", "values": {"filled_shells": {"Y 4d": {"electrons_per_atom": 2.1, "centre_eV": -1.2, "lower_mark_eV": -3.5, "upper_mark_eV": -0.2}, "Zn 3d": {"electrons_per_atom": 9.9, "centre_eV": -7.23, "lower_mark_eV": -7.3, "upper_mark_eV": -7.2}, "Al 3p": {"electrons_per_atom": 2.5, "centre_eV": -1.68, "lower_mark_eV": -2.9, "upper_mark_eV": -0.6}}, "states_at_the_fermi_level_per_eV_per_atom": 0.8, "mean_states_per_eV_per_atom_in_ranges_from_the_fermi_level": {"−1.5 to 0 eV": 0.97, "−0.3 to 0 eV": 0.87, "0 to 0.3 eV": 0.91, "0 to 1.5 eV": 1.06}, "shares_at_the_fermi_level_percent": {"Y 4d": 83, "Al 3p": 6, "the rest": 12}, "states_at_the_fermi_level_per_eV_per_atom_of_its_element": {"Y 4d": 0.9, "Zn 3d": 0.013, "Al 3p": 0.24}}, "structure": {"cell": {"a": 18.628, "b": 5.073, "c": 6.745, "beta": 104.91}, "sites": [["Y", "4i", 0.0928, 0, 0.4612], ["Y", "4i", 0.1561, 0, 0.9729], ["Y", "4i", 0.2924, 0, 0.6944], ["Y", "4i", 0.4778, 0, 0.22], ["Zn", "2a", 0, 0, 0], ["Al", "4i", 0.3154, 0, 0.2586]], "relaxed_in": "r²SCAN", "starting_structure": "a calculated one from the Alexandria database"}, "ground_state": {"method": "r²SCAN", "program": "our DFT code", "energy_above_hull_meV_per_atom": 51, "magnetic_order": "ferromagnetic", "kind_of_order_is_decided_in_this_method": false}, "notes_on_the_results": {"notes": ["Within 1.5 eV of the Fermi level the density of states, per eV and atom and averaged over about 0.1 eV, is highest (1.23) at +1.00 eV. Within 1.5 eV of the Fermi level it is lowest (0.79) at −0.05 eV.", "The remaining notes are on the crystal's structure and ground state.", "The magnetic order is undecided, since the lowest states are too close to rank with confidence. DFT often gives a metal weak moments that the real one lacks, so this one's may not be real."]}, "run_times": {"this_property": ["Our DFT code, r²SCAN single point with density of states (11 atoms, 294 k-points, 1,960-point k-mesh for the density of states, spin-polarised): 2.9 min on 16 vCPUs (AMD EPYC)."]}}